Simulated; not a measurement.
{"material": "amorphous SiO₂/largely crystalline HfO₂ with an oxide layer of 75% Pb and 25% Sr", "family": "dipole layers between amorphous silica and largely crystalline hafnia", "design": {"dopant": "Pb", "codopant": "Sr", "share": 25}, "added_cations_1e14_per_cm2": {"Pb": 5.44, "Sr": 1.81}, "method": "Learned potentials made this structure. NEP89 quenched the two films, and PET-MAD relaxed them, and then, with every mass set to 25 u, melted the middle of the stack at 5000 K, held it at 3200 K for 4.5 ps, cooled it to 1400 K in 9 ps and then to 100 K, and relaxed it. r²SCAN at 500 eV (PAW, Γ point, dipole correction) then relaxed it for up to 12 steps, towards 0.12 eV/Å. Atoms tagged 0 stayed where the potentials put them, and those tagged 2 moved as one body. The undoped stacks' and crystalline oxides' values were calculated beforehand in the DFT code, with the same PAW files. A threshold shift is the vacuum step of a blank, which is the same stack with a layer of HfO₂, less this stack's.", "check_against_measurements": "This method missed its check: for six elements, differences between mean shifts were 0.32 V off, where 0.25 was allowed and predicting no change gives 0.44. That supports a large change's direction, and not its size. The other quantities are unchecked. No measured shift was compared for Pb. Measured with Sr alone, in other stacks: the most negative of five caps of unknown dose (Kirsch et al., Applied Physics Letters, 2008), whose shifts were 0.25 to 0.6 V in size (Sivasubramani et al., VLSI Symposium 2007).", "limits": "There is no silicon channel, gate metal or fixed charge, and the layer was put at the interface by hand. The potentials have no explicit long-range electrostatics. PET-MAD's energies favour large dipoles more than r²SCAN's do, so it probably exaggerates differences between layers. The slab's free faces can set its gap. The melt's height is fixed by an assumed volume for each oxide, which the added thickness mostly repeats.", "note": "This is one small glass. Its step scatters from glass to glass by 0.6 to 1.2 V, depending on the layer, so only the mean of many is a prediction. A state's shares are as the DFT code divides it among the atoms, and another division would give other shares.", "zero_of_the_shifts": "The blank only adds HfO₂ to HfO₂, which should shift nothing, yet its vacuum step lies 0.26 ± 0.05 V from that of the stack with no layer, for an unknown cause. So the zero of these shifts is unsure by about that much, and those from the blank were mostly more negative than the measured ones.", "threshold_shift_of_all_cells_V": {"mean": -1.01, "standard_error": 0.082, "cells": 128, "mean_from_the_stack_with_no_layer": -0.745}, "r2SCAN": {"vacuum_step_hafnia_less_silica_eV": 0.86, "slab_gap_eV": 2.924, "highest_filled_state_shares": {"O": 0.96, "Si": 0.0, "Hf": 0.04, "Pb": 0.0, "Sr": 0.0}, "lowest_empty_state_shares": {"O": 0.52, "Si": 0.09, "Hf": 0.02, "Pb": 0.33, "Sr": 0.03}, "threshold_shift_V": -1.628, "largest_force_left_eV_per_angstrom": 0.044, "dopants": {"Pb": {"effective_coordination_number": 3.57, "oxygen_bond_angstrom": 2.342, "share_of_its_oxygens_on_Si": 0.44, "share_of_its_oxygens_on_Hf": 0.72}, "Sr": {"effective_coordination_number": 5.16, "oxygen_bond_angstrom": 2.494, "share_of_its_oxygens_on_Si": 0.62, "share_of_its_oxygens_on_Hf": 0.54}}, "Si_O_Si_bridges": 44, "oxygens_on_one_Si": 9, "O_O_bonds": 0}, "structure_from_the_learned_potentials": {"cell_angstrom": [10.5, 10.5, 30.0], "elements": "O Si Si O O Si Si O O Si O O O O O O Si Si O O O O O Si O O O O O Si O O Si Si Si O O O O O Si O Si O O Si O Si O O O O O O Si Si Si O Si O Si O O O O O Si Si Si O O O O O Hf O O O O O Hf O Hf O Hf O O O O Hf O O O O O Hf O Hf Hf O Hf O O Hf Hf O O O O Hf O O Hf O O Hf Hf O Hf Hf O Hf Hf O O O Hf O O O O Hf O Hf O O Hf Hf O O O O O O O Pb O O Pb Sr Sr Pb O Pb O Pb O O O Pb", "tags": "1000100101101101111100110000111110100111001011001001100111001011001001112222122121212212112222211222212112121122122112121111112121122112221111111111111111111111", "positions_angstrom": [[0.777, 2.408, 10.946], [0.858, 0.258, 6.789], [0.683, 7.931, 6.441], [0.767, 7.976, 8.071], [3.875, 2.704, 13.04], [5.648, 7.048, 6.696], [1.409, 3.101, 6.854], [1.376, 7.627, 12.864], [6.904, 7.275, 5.644], [2.062, 3.283, 17.165], [10.178, 4.796, 14.274], [8.52, 2.298, 8.317], [5.574, 3.201, 11.524], [3.375, 4.238, 17.431], [2.857, 6.079, 8.161], [2.651, 1.812, 16.799], [2.249, 7.904, 11.569], [4.431, 2.01, 11.616], [8.936, 7.985, 11.479], [1.855, 9.087, 10.487], [10.346, 3.455, 6.596], [1.143, 9.414, 5.907], [1.144, 3.769, 15.879], [9.165, 9.583, 11.16], [4.306, 6.373, 6.04], [8.108, 4.556, 7.095], [7.948, 8.412, 7.728], [8.141, 2.042, 5.844], [6.132, 9.417, 9.681], [7.695, 2.598, 9.696], [4.658, 5.448, 12.736], [1.908, 6.633, 10.556], [4.903, 6.598, 11.591], [8.178, 8.204, 6.107], [6.356, 0.135, 10.725], [1.36, 10.481, 8.312], [1.685, 6.778, 5.913], [3.316, 1.906, 10.432], [5.115, 0.525, 11.704], [10.225, 2.533, 13.324], [8.206, 0.493, 6.397], [6.148, 6.028, 7.844], [5.119, 3.882, 12.967], [6.993, 0.261, 7.492], [8.721, 2.465, 10.994], [10.285, 3.236, 14.961], [1.627, 2.932, 8.441], [8.802, 3.104, 6.92], [9.88, 9.533, 9.71], [5.395, 8.51, 7.425], [6.852, 3.969, 9.346], [8.526, 5.502, 12.07], [4.465, 5.951, 10.17], [9.749, 0.4, 6.911], [2.838, 5.842, 6.567], [2.025, 2.78, 9.991], [7.998, 6.653, 11.091], [3.877, 7.843, 11.854], [6.639, 9.308, 8.16], [1.596, 1.596, 6.221], [10.011, 1.875, 11.862], [2.412, 4.269, 6.281], [6.448, 7.04, 11.482], [6.584, 1.454, 9.846], [9.667, 7.594, 5.918], [8.064, 9.692, 5.402], [2.946, 5.72, 9.714], [0.899, 9.18, 9.162], [7.376, 5.182, 8.412], [8.17, 6.165, 9.515], [10.039, 0.229, 11.984], [2.425, 4.312, 10.342], [4.622, 6.512, 22.786], [4.292, 8.261, 24.597], [3.144, 10.011, 24.171], [7.101, 4.762, 24.551], [5.823, 5.72, 18.565], [9.546, 8.264, 24.594], [7.144, 10.015, 22.592], [1.091, 3.287, 18.475], [0.48, 1.262, 23.065], [6.806, 0.007, 18.981], [5.737, 4.761, 23.073], [0.59, 6.708, 18.73], [3.147, 3.011, 24.169], [1.849, 4.767, 24.547], [5.417, 8.236, 17.941], [7.15, 6.506, 22.59], [8.203, 4.744, 20.281], [7.846, 10.061, 20.619], [4.62, 3.012, 22.778], [4.618, 10.014, 22.787], [9.871, 6.515, 22.782], [1.848, 1.262, 24.537], [9.545, 4.767, 24.598], [1.292, 10.012, 20.284], [3.244, 7.319, 19.493], [8.4, 6.512, 24.174], [5.735, 1.264, 23.076], [9.543, 1.257, 24.593], [8.398, 3.013, 24.18], [6.914, 1.022, 16.145], [1.894, 3.016, 22.585], [1.71, 3.146, 20.456], [4.543, 4.324, 19.267], [7.15, 3.012, 22.593], [5.793, 2.745, 18.727], [9.87, 3.016, 22.789], [0.834, 1.336, 20.887], [8.659, 1.602, 16.906], [9.864, 10.012, 22.776], [7.104, 8.261, 24.543], [6.546, 9.708, 17.151], [1.894, 10.009, 22.584], [1.899, 6.511, 22.585], [7.399, 2.887, 20.358], [6.979, 6.386, 20.169], [4.289, 1.266, 24.597], [3.476, 8.736, 18.213], [3.147, 6.511, 24.172], [2.98, 4.816, 20.398], [4.798, 0.979, 19.4], [1.719, 6.443, 20.397], [3.465, 2.436, 19.738], [0.53, 4.748, 20.904], [8.81, 9.961, 17.081], [0.485, 4.766, 23.07], [8.516, 2.586, 18.551], [1.851, 8.264, 24.542], [6.957, 8.32, 15.71], [0.888, 8.216, 21.016], [8.398, 10.011, 24.173], [7.101, 1.266, 24.552], [9.909, 8.26, 18.221], [6.557, 8.268, 20.876], [4.291, 4.757, 24.592], [0.484, 8.265, 23.066], [5.733, 8.263, 23.073], [3.124, 7.879, 16.446], [5.895, 1.296, 21.004], [5.758, 4.651, 20.901], [9.64, 9.602, 19.779], [10.222, 7.744, 16.209], [8.335, 7.177, 18.807], [8.503, 1.374, 20.951], [1.546, 6.674, 15.36], [1.331, 9.524, 18.226], [7.698, 10.217, 11.492], [5.058, 2.372, 16.222], [0.42, 5.239, 12.103], [9.593, 4.804, 18.395], [1.57, 0.104, 16.015], [4.659, 0.122, 17.46], [5.326, 6.614, 16.47], [8.815, 3.396, 15.789], [8.89, 9.008, 14.928], [6.129, 3.813, 14.186], [10.366, 1.586, 15.716], [3.304, 10.139, 19.845], [7.988, 5.297, 14.384]]}, "structure_after_r2SCAN": {"cell_angstrom": [10.5, 10.5, 30.0], "elements": "O Si Si O O Si Si O O Si O O O O O O Si Si O O O O O Si O O O O O Si O O Si Si Si O O O O O Si O Si O O Si O Si O O O O O O Si Si Si O Si O Si O O O O O Si Si Si O O O O O Hf O O O O O Hf O Hf O Hf O O O O Hf O O O O O Hf O Hf Hf O Hf O O Hf Hf O O O O Hf O O Hf O O Hf Hf O Hf Hf O Hf Hf O O O Hf O O O O Hf O Hf O O Hf Hf O O O O O O O Pb O O Pb Sr Sr Pb O Pb O Pb O O O Pb", "tags": "1000100101101101111100110000111110100111001011001001100111001011001001112222122121212212112222211222212112121122122112121111112121122112221111111111111111111111", "positions_angstrom": [[0.765, 2.428, 10.872], [0.858, 0.258, 6.789], [0.683, 7.931, 6.441], [0.767, 7.976, 8.071], [3.885, 2.718, 12.976], [5.648, 7.048, 6.696], [1.409, 3.101, 6.854], [1.329, 7.609, 12.827], [6.904, 7.275, 5.644], [2.064, 3.201, 16.859], [10.111, 4.813, 14.192], [8.52, 2.298, 8.317], [5.519, 3.201, 11.386], [3.35, 4.193, 17.083], [2.857, 6.079, 8.161], [2.638, 1.718, 16.54], [2.235, 7.876, 11.565], [4.414, 1.994, 11.571], [8.952, 7.979, 11.409], [1.848, 9.054, 10.472], [10.346, 3.455, 6.596], [1.143, 9.414, 5.907], [1.2, 3.673, 15.546], [9.174, 9.578, 11.13], [4.306, 6.373, 6.04], [8.108, 4.556, 7.095], [7.948, 8.412, 7.728], [8.141, 2.042, 5.844], [6.123, 9.415, 9.671], [7.677, 2.594, 9.686], [4.678, 5.445, 12.662], [1.93, 6.593, 10.554], [4.917, 6.634, 11.562], [8.178, 8.204, 6.107], [6.359, 0.128, 10.719], [1.36, 10.481, 8.312], [1.685, 6.778, 5.913], [3.292, 1.823, 10.402], [5.126, 0.524, 11.698], [10.222, 2.589, 13.193], [8.206, 0.493, 6.397], [6.148, 6.028, 7.844], [5.148, 3.882, 12.852], [6.993, 0.261, 7.492], [8.706, 2.462, 10.957], [10.257, 3.211, 14.822], [1.627, 2.932, 8.441], [8.802, 3.104, 6.92], [9.875, 9.544, 9.67], [5.395, 8.51, 7.425], [6.852, 3.969, 9.346], [8.486, 5.495, 12.018], [4.499, 6.009, 10.124], [9.749, 0.4, 6.911], [2.838, 5.842, 6.567], [2.049, 2.766, 9.975], [7.992, 6.66, 11.064], [3.864, 7.848, 11.848], [6.639, 9.308, 8.16], [1.596, 1.596, 6.221], [10.009, 1.874, 11.784], [2.412, 4.269, 6.281], [6.453, 7.099, 11.442], [6.587, 1.432, 9.816], [9.667, 7.594, 5.918], [8.064, 9.692, 5.402], [2.984, 5.709, 9.712], [0.899, 9.18, 9.162], [7.376, 5.182, 8.412], [8.171, 6.174, 9.479], [10.06, 0.238, 11.914], [2.53, 4.274, 10.317], [4.543, 6.466, 22.412], [4.213, 8.215, 24.223], [3.064, 9.966, 23.798], [7.022, 4.716, 24.177], [5.795, 5.654, 18.178], [9.466, 8.218, 24.221], [7.065, 9.969, 22.218], [1.055, 3.233, 18.129], [0.401, 1.216, 22.691], [6.782, -0.026, 18.633], [5.658, 4.715, 22.699], [0.6, 6.635, 18.294], [3.068, 2.965, 23.795], [1.77, 4.721, 24.174], [5.392, 8.184, 17.624], [7.07, 6.46, 22.216], [8.13, 4.693, 19.975], [7.815, 9.996, 20.274], [4.541, 2.966, 22.404], [4.539, 9.968, 22.413], [9.792, 6.469, 22.408], [1.768, 1.216, 24.164], [9.465, 4.721, 24.224], [1.237, 9.975, 19.938], [3.215, 7.246, 19.111], [8.321, 6.466, 23.801], [5.656, 1.218, 22.702], [9.463, 1.212, 24.219], [8.319, 2.967, 23.806], [6.916, 0.975, 15.825], [1.815, 2.97, 22.211], [1.672, 3.102, 20.109], [4.501, 4.284, 18.912], [7.071, 2.966, 22.219], [5.742, 2.695, 18.336], [9.791, 2.97, 22.415], [0.776, 1.294, 20.513], [8.624, 1.519, 16.683], [9.785, 9.966, 22.402], [7.024, 8.216, 24.169], [6.512, 9.656, 16.817], [1.815, 9.963, 22.21], [1.82, 6.465, 22.211], [7.346, 2.824, 20.05], [6.924, 6.332, 19.815], [4.21, 1.22, 24.223], [3.456, 8.712, 17.894], [3.067, 6.465, 23.799], [2.93, 4.769, 20.042], [4.744, 0.95, 19.038], [1.678, 6.395, 20.026], [3.425, 2.403, 19.386], [0.47, 4.711, 20.505], [8.761, 9.877, 16.777], [0.406, 4.72, 22.696], [8.488, 2.517, 18.304], [1.772, 8.218, 24.168], [6.897, 8.287, 15.351], [0.822, 8.158, 20.621], [8.319, 9.965, 23.8], [7.021, 1.22, 24.178], [9.877, 8.197, 17.892], [6.523, 8.224, 20.489], [4.212, 4.712, 24.218], [0.405, 8.219, 22.693], [5.653, 8.217, 22.699], [3.074, 7.958, 16.087], [5.82, 1.274, 20.633], [5.685, 4.619, 20.535], [9.605, 9.576, 19.41], [10.122, 7.708, 15.875], [8.322, 7.096, 18.474], [8.428, 1.303, 20.649], [1.489, 6.592, 15.279], [1.29, 9.47, 17.865], [7.708, 10.205, 11.464], [5.028, 2.294, 15.936], [0.366, 5.197, 12.063], [9.56, 4.734, 18.142], [1.548, 0.021, 15.704], [4.636, 0.063, 17.102], [5.229, 6.597, 16.12], [8.796, 3.382, 15.657], [8.838, 9.01, 14.613], [6.219, 3.753, 13.995], [10.318, 1.551, 15.51], [3.255, 10.107, 19.482], [7.958, 5.293, 14.413]]}, "run_times": ["melt and quench of 2 cells with the learned potential PET-MAD, 64 runs (160 atoms): 2,044 to 4,398 s each on 4 vCPUs (AMD EPYC, Intel Xeon).", "r²SCAN relaxation, 128 runs (160 atoms): 132 to 1,260 s each on 16 vCPUs (AMD EPYC, Intel Xeon).", "HSE06 single point, 4 runs (160 atoms): 402 to 963 s each on 16 vCPUs (AMD EPYC, Intel Xeon)."]}